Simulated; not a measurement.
{"formula": "CaMgSnCl6", "space_group": "P-31c", "property": "effective masses", "method": {"name": "r²SCAN+rVV10 without spin–orbit coupling or phonons, as the bare bands' conductivity masses, averaged over each edge's carriers at 300 K", "program": "The DFT code and BoltzTraP2 26.3.1", "known_error": "In our tests against HSE06 with spin–orbit coupling, r²SCAN's mean masses were 8% off for the electrons of 12 semiconductors and 13% off for the holes of nine, which were mostly too light."}, "notes": ["A carrier's mass is the harmonic mean over directions.", "The distance to the next band is the least at one k-point, among the states within 0.1 eV of the edge.", "Spin–orbit coupling on its heavy atoms can change the masses markedly.", "The remaining notes are on the crystal's structure and ground state.", "The gap of a halide in r²SCAN+rVV10 is typically 25 to 35% too narrow, by our tests.", "With spin–orbit coupling a gap in r²SCAN+rVV10 is usually too narrow, so it needn't be nearer the real one than the gap without."], "structure": {"cell": {"a": 6.72, "c": 12.015}, "sites": [["Ca", "2c", "1/3", "2/3", 0.25], ["Mg", "2d", "2/3", "1/3", 0.25], ["Sn", "2b", 0, 0, 0], ["Cl", "12i", 0.0239, 0.3659, 0.6299]], "relaxed_in": "r²SCAN+rVV10", "starting_structure": "a calculated one from the Alexandria database"}, "values": {"electron_mass_mₑ": 1.2, "electron_masses_by_direction_mₑ": {"in the ab plane": 1.3, "along c": 1.1}, "electron_density_of_states_mass_mₑ": 3.5, "effective_density_of_conduction_states_at_300_K_per_cm3": 1.7e+20, "conduction_bottom_at": "M", "distance_to_the_next_conduction_band_eV": 0.0, "hole_mass_mₑ": 0.86, "hole_masses_by_direction_mₑ": {"in the ab plane": 0.97, "along c": 0.7}, "hole_density_of_states_mass_mₑ": 0.82, "effective_density_of_valence_states_at_300_K_per_cm3": 1.9e+19, "valence_top_at": "Γ", "distance_to_the_next_valence_band_eV": 0.61}, "ground_state": {"method": "r²SCAN+rVV10", "program": "dft", "energy_above_hull_meV_per_atom": 39, "magnetic_order": "none"}, "notes_on_the_results": {"notes": ["The conduction band comes within 0.02 eV of its bottom at Γ too."]}, "run_times": {"this_property": ["r²SCAN+rVV10 single point with band energies, 5 runs (18 atoms, 32 k-points): from 10 s (bands at 24 k-points) to 32 s (bands at 320 k-points) on 16 vCPUs (Intel Xeon), summing to 2.1 min.", "BoltzTraP2, band interpolation and Boltzmann transport (18 atoms, 8 bands, 385 irreducible k-points): 5 s on 4 vCPUs (Intel Xeon).", "Together these used 33 vCPU-minutes."]}}